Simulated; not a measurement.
{"formula": "AgCu3O2", "space_group": "R-3m", "property": "band gap under pressure", "method": {"name": "r²SCAN, from cells of slightly less and more volume with the shape and atoms relaxed, at 0 K", "program": "dft", "known_error": "In our tests of r²SCAN on nine mostly stiff crystals without moments, the gap's dE/d ln V was on average 1.0 eV from the measured one and its dE/dP 7 meV per GPa, though a soft crystal's error per GPa can be many times that."}, "notes": ["The remaining notes are on the crystal's structure and ground state.", "r²SCAN binds monovalent Cu in oxides too weakly against divalent Cu and the metal, by about 0.1 eV for each Cu atom in our test against measurement. So it makes Cu₂O unstable against CuO and Cu, though the real one is stable.", "r²SCAN puts Cu's and Ag's filled d levels too high, so such a compound's gap is typically 0.8 to 1.5 eV too narrow, and can close."], "caution": "Some of these results are doubtful; see the notes after them.", "structure": {"cell": {"a": 5.671, "c": 9.123}, "sites": [["Ag", "3a", 0, 0, 0], ["Cu", "9e", 0.5, 0, 0], ["O", "6c", 0, 0, 0.2457]], "relaxed_in": "r²SCAN", "starting_structure": "a calculated one from the Open Quantum Materials Database"}, "values": {"gap_slope_with_pressure_meV_per_GPa": 10.7, "gap_slope_with_log_volume_eV": -0.91, "least_direct_gap_slope_with_log_volume_eV": -1.2, "hydrostatic_bulk_modulus_GPa": 84.5}, "ground_state": {"method": "r²SCAN", "program": "dft", "energy_above_hull_meV_per_atom": 77, "band_gap_eV": 0.92, "magnetic_order": "none"}, "notes_on_the_results": {"notes": ["With 2% less and more volume (steps of 0.02 in ln V), and the shape and atoms relaxed, the pressure changes by +1.78 and −1.60 GPa, which is a bulk modulus of 84.5 GPa. Each 1% of volume changes a by 0.37% and c by 0.26%.", "The r²SCAN gap changes by +18 meV when squeezed and by −18 meV when stretched, so dE/d ln V is −0.91 eV and dE/dP is 10.7 meV per GPa.", "The least direct gap changes by +24 meV when squeezed and by −24 meV when stretched, so its dE/d ln V is −1.20 eV and its dE/dP is 14.2 meV per GPa.", "A slope of under 1 eV in the volume is within the method's error, so even its sign is unsure.", "The remaining notes are on the crystal's structure and ground state.", "The crystal's relaxation moved far from the starting structure."]}, "run_times": {"this_property": ["r²SCAN relaxation in a fixed cell, 7 runs (6 atoms, 500 k-points): from 10 s (1 step) to 15 s (3 steps) on 4 vCPUs (AMD EPYC), summing to 90 s.", "r²SCAN single point with band energies, 3 runs (6 atoms, 7×7×7 k-mesh, bands at 46 k-points): 6 s each on 4 vCPUs (AMD EPYC), summing to 18 s.", "Together these used 7.2 vCPU-minutes."]}}